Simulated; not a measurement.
{"material": "amorphous Hf₅₃Zr₄₇ oxide", "family": "amorphous high-κ oxides", "design": {"base": "Hf", "second": "Zr", "second_percent": 47, "third": null, "third_percent": 0, "fourth": null, "fourth_percent": 0, "nitrogen": 0}, "nominal_atomic_percent": {"Hf": 17.67, "O": 66.67, "Zr": 15.67}, "method": "One cell of this glass, which learned potentials quenched from the melt and DFT then relaxed. One cell's values scatter about the glass's. Springs kept the hot anions from pairing. So fast a quench leaves more disorder than a real glass has, and the composition may really crystallise or unmix. VASP then calculated the cells in r²SCAN+rVV10 at one k-point, without spin. A cell counts as relaxed if no force is over 0.15 eV/Å. A learned potential proposes how the ions follow a strain or a field, and directions in which it slides are pinned. That can leave one cell's modulus a fifth too high. The moduli are Voigt's averages, an upper bound. Neighbours are counted within 1.32 times the cation's usual distance to its three nearest anions, and their means are over the cations. The mean bond length averages each kind of bond's median. The formation energy is from the elements' crystals and molecules, whose runs had their own cutoff and k-meshes, with no correction. The electrons' responses are plain r²SCAN's. The spectrum is of independent electrons on a finer mesh, with the empty bands raised by HSE06's shift. Tauc's line is fitted where α is 30,000 to 200,000 per cm, and no gap is given where it ends well below the cells' lowest transitions. The index is at 633 nm, from ε∞ in a finite field, with that spectrum's dispersion.", "check_against_measurements": {"summary": "Against measurements on dense films and bulk glasses of oxides and oxynitrides, this method's mean error, and its root-mean-square error in a change, were: density 1% low and 5% (45 cases); Young's modulus 18% low and 21% (29 cases); index 1% high and 3% (34 cases); dielectric constant κ 3% low and 37% (76 cases); Tauc gap 13% low and 23% (31 cases, and 1 with no value). Over amorphous materials of all sorts, they were 1% high and 2% for 50 bond lengths, and 1% high and 13% for 53 coordination numbers. No formation energy or thermal conductivity was compared.", "properties": {"density": {"bar": "met", "least_change_taken_as_resolved": "12%"}, "Young's modulus": {"bar": "missed, with an error in a change of 21% (23% among films), against a bar of 11% and 64% for predicting no change", "least_change_taken_as_resolved": "26%"}, "refractive index": {"bar": "missed, with an error in a change of 4.1% among films, against a bar of 3.5% and 19% for predicting no change", "least_change_taken_as_resolved": "7%"}, "dielectric constant κ": {"bar": "missed, with an error in a change of 37% (45% among films), against a bar of 15% and 90% for predicting no change", "least_change_taken_as_resolved": "57%"}, "Tauc gap": {"bar": "missed, with an error in a change of 23%, against a bar of 9% and 39% for predicting no change", "least_change_taken_as_resolved": "26%"}, "mean bond length": {"bar": "missed, with an error in a change of 2.7% among films, against a bar of 2% and 22% for predicting no change", "least_change_taken_as_resolved": "4%"}, "mean coordination number": {"bar": "missed, with an error in a change of 13% (15% among films), against a bar of 10% and 69% for predicting no change", "least_change_taken_as_resolved": "17%"}}}, "known_limit": "In the comparison with measurements, five of nine films with much La or Zr had a calculated κ of 1.6 to 1.8 times the measured one, though two of LaLuO₃ had a third too little. So a rise in κ that comes from adding either may not be real.", "atoms_in_the_cell": {"Hf": 18, "O": 68, "Zr": 16}, "density_g_per_cm3": 7.646, "youngs_modulus_gpa": 148.413, "mean_coordination": 6.618, "mean_bond_length_angstrom": 2.115, "formation_energy_ev_per_atom": -3.699, "static_dielectric_constant": 21.837, "refractive_index": 2.147, "tauc_gap_ev": 5.182, "bulk_modulus_gpa": 142.36, "shear_modulus_gpa": 55.952, "electronic_dielectric_constant": 4.464, "hse06_gap_between_levels_at_gamma_ev": 4.937, "failures": [], "structure_from_the_learned_potential": {"cubic_cell_side_angstrom": 10.807, "positions_angstrom": {"Hf": [[1.367, 7.325, 4.506], [1.171, 3.607, 2.952], [2.08, 10.131, 6.452], [4.952, 2.893, 2.84], [10.168, 5.855, 1.361], [6.928, 6.208, 2.552], [2.264, 0.096, 3.508], [3.472, 7.548, 7.692], [2.39, 5.747, 10.291], [8.74, 7.754, 5.305], [7.806, 6.994, 9.905], [4.545, 8.239, 4.166], [9.485, 10.526, 8.095], [6.686, 1.791, 8.464], [8.81, 4.422, 8.218], [7.547, 10.182, 10.585], [2.048, 10.649, 9.558], [8.357, 2.718, 2.465]], "O": [[0.111, 3.024, 4.715], [3.046, 6.981, 0.995], [4.04, 1.035, 2.635], [0.82, 1.17, 10.541], [3.404, 9.723, 0.278], [7.755, 1.127, 1.286], [1.523, 1.756, 2.651], [4.928, 8.232, 6.351], [5.643, 1.114, 6.71], [0.846, 9.435, 4.692], [5.194, 3.545, 4.883], [3.568, 10.157, 5.102], [9.957, 4.395, 2.746], [0.496, 7.188, 2.602], [6.568, 1.707, 3.371], [7.463, 10.644, 7.999], [8.715, 9.679, 1.363], [3.239, 9.584, 8.138], [10.068, 2.786, 8.592], [8.313, 3.344, 4.446], [1.6, 3.976, 9.243], [2.058, 8.057, 6.337], [8.959, 8.762, 9.462], [5.155, 2.73, 0.844], [3.232, 3.886, 3.25], [4.074, 7.094, 9.549], [6.755, 4.206, 2.3], [0.545, 6.884, 0.021], [1.741, 6.72, 8.576], [6.034, 0.642, 9.99], [10.473, 6.84, 5.482], [3.848, 4.418, 10.08], [2.544, 3.469, 6.606], [6.894, 5.61, 8.66], [8.829, 9.208, 3.94], [7.301, 8.114, 6.704], [3.413, 1.353, 9.956], [5.968, 9.955, 1.319], [9.521, 9.314, 6.422], [1.179, 4.541, 1.033], [5.413, 7.586, 2.368], [5.177, 3.108, 8.505], [9.421, 6.44, 8.633], [9.542, 4.731, 10.504], [9.999, 2.437, 1.266], [0.791, 9.293, 10.512], [6.451, 8.477, 9.999], [4.296, 5.724, 6.872], [9.331, 0.886, 3.204], [1.935, 1.208, 7.843], [6.07, 6.543, 4.529], [8.59, 6.366, 3.671], [6.124, 9.523, 4.276], [3.323, 6.635, 4.507], [6.135, 6.092, 0.381], [0.843, 10.173, 2.159], [7.716, 0.389, 5.248], [9.975, 1.036, 6.663], [7.477, 3.217, 9.698], [9.179, 0.465, 9.975], [2.889, 8.831, 3.024], [8.413, 6.809, 1.058], [8.14, 5.603, 6.214], [1.31, 5.176, 4.472], [1.329, 0.882, 5.248], [7.688, 2.996, 7.107], [10.331, 4.363, 6.795], [0.609, 9.721, 8.133]], "Zr": [[0.089, 3.135, 10.354], [6.842, 2.316, 5.389], [10.177, 0.394, 1.113], [0.561, 2.584, 6.642], [4.818, 8.046, 0.448], [5.842, 4.264, 10.295], [3.404, 4.697, 5.222], [6.287, 10.018, 6.291], [0.061, 7.815, 9.045], [1.589, 8.401, 1.369], [4.642, 0.667, 0.655], [7.48, 10.496, 2.947], [9.764, 4.843, 4.897], [10.01, 10.718, 4.915], [6.276, 6.357, 6.547], [3.186, 2.887, 8.592]]}}, "structure_relaxed_by_dft": {"cubic_cell_side_angstrom": 10.775, "positions_angstrom": {"Hf": [[1.375, 7.317, 4.488], [1.165, 3.586, 2.934], [2.077, 10.105, 6.438], [4.937, 2.879, 2.839], [10.119, 5.877, 1.393], [6.905, 6.195, 2.534], [2.26, 0.095, 3.503], [3.455, 7.517, 7.678], [2.367, 5.715, 10.276], [8.694, 7.718, 5.285], [7.79, 6.984, 9.849], [4.534, 8.213, 4.165], [9.459, 10.494, 8.063], [6.678, 1.794, 8.447], [8.797, 4.416, 8.194], [7.521, 10.153, 10.548], [2.046, 10.619, 9.532], [8.329, 2.706, 2.446]], "O": [[0.121, 3.006, 4.69], [3.031, 6.946, 1.006], [4.03, 1.028, 2.646], [0.824, 1.181, 10.498], [3.369, 9.684, 0.289], [7.695, 1.123, 1.27], [1.513, 1.735, 2.612], [4.917, 8.188, 6.345], [5.625, 1.123, 6.702], [0.855, 9.419, 4.694], [5.19, 3.554, 4.866], [3.583, 10.104, 5.096], [9.923, 4.362, 2.718], [0.488, 7.179, 2.596], [6.55, 1.698, 3.367], [7.435, 10.609, 7.988], [8.697, 9.65, 1.35], [3.242, 9.546, 8.124], [10.029, 2.769, 8.557], [8.289, 3.345, 4.424], [1.584, 3.965, 9.199], [2.043, 8.022, 6.326], [8.933, 8.737, 9.422], [5.133, 2.714, 0.85], [3.212, 3.856, 3.239], [4.061, 7.053, 9.525], [6.731, 4.194, 2.27], [0.53, 6.877, 0.025], [1.732, 6.686, 8.557], [6.008, 0.645, 9.961], [10.441, 6.836, 5.448], [3.825, 4.392, 10.069], [2.537, 3.446, 6.589], [6.872, 5.589, 8.63], [8.807, 9.176, 3.918], [7.284, 8.086, 6.724], [3.402, 1.353, 9.941], [5.942, 9.903, 1.314], [9.486, 9.275, 6.399], [1.162, 4.539, 1.021], [5.383, 7.56, 2.37], [5.175, 3.11, 8.505], [9.394, 6.434, 8.574], [9.502, 4.743, 10.461], [9.953, 2.419, 1.244], [0.755, 9.294, 10.482], [6.426, 8.455, 9.95], [4.275, 5.694, 6.864], [9.29, 0.887, 3.185], [1.941, 1.186, 7.814], [6.105, 6.552, 4.518], [8.604, 6.344, 3.605], [6.124, 9.478, 4.275], [3.328, 6.605, 4.502], [6.105, 6.091, 0.385], [0.838, 10.132, 2.168], [7.697, 0.388, 5.25], [9.953, 1.028, 6.635], [7.472, 3.21, 9.687], [9.148, 0.471, 9.938], [2.856, 8.782, 3.044], [8.373, 6.815, 1.041], [8.127, 5.611, 6.17], [1.295, 5.168, 4.446], [1.358, 0.885, 5.227], [7.667, 3.011, 7.089], [10.311, 4.363, 6.772], [0.612, 9.693, 8.098]], "Zr": [[0.072, 3.141, 10.325], [6.835, 2.311, 5.377], [10.167, 0.382, 1.097], [0.568, 2.575, 6.625], [4.809, 7.998, 0.447], [5.827, 4.243, 10.286], [3.392, 4.672, 5.211], [6.25, 9.98, 6.294], [0.068, 7.793, 9.001], [1.586, 8.384, 1.348], [4.626, 0.654, 0.663], [7.453, 10.462, 2.932], [9.748, 4.832, 4.87], [9.967, 10.684, 4.887], [6.257, 6.331, 6.551], [3.182, 2.882, 8.575]]}}, "run_times": ["melt and quench on the learned potential PET-MAD-S 1.6 (with VASP's single points, to correct its pressure), 4 runs (102 atoms): 6,492 to 8,487 s each on 4 vCPUs (AMD EPYC, Intel Xeon).", "r²SCAN+rVV10 relaxation in VASP, 6 runs (102 atoms): 265 to 737 s each on 16 vCPUs (AMD EPYC, Intel Xeon).", "r²SCAN response to a field in VASP, 4 runs (102 atoms): 1,062 to 2,627 s each on 16 vCPUs (AMD EPYC, Intel Xeon).", "r²SCAN+rVV10 force constants in VASP, 4 runs (102 atoms): 461 to 598 s each on 16 vCPUs (Intel Xeon).", "r²SCAN+rVV10 elastic constants in VASP, 6 runs (102 atoms): 840 to 8,031 s each on 16 vCPUs (AMD EPYC, Intel Xeon).", "HSE06 levels in VASP, 4 runs (102 atoms): 199 to 221 s each on 16 vCPUs (AMD EPYC).", "r²SCAN optical spectrum in VASP, 4 runs (102 atoms): 927 to 1,144 s each on 16 vCPUs (AMD EPYC).", "melt and quench on the learned potential PET-MAD-S 1.6, 2 runs (102 atoms): 3,666 to 9,513 s each on 4 vCPUs (AMD EPYC, Intel Xeon)."]}